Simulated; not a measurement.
{"formula": "Sm2SCl4", "space_group": "C2/c", "property": "electric field gradients and quadrupole couplings", "method": {"name": "r²SCAN", "program": "our DFT code", "known_error": "In our tests on 74 crystals, 83 quadrupole couplings of various elements lay typically 10% from the measured ones, and within 25% four times in five, though small ones can be far off."}, "notes": ["The gradients are for atoms at rest. Vzz is the tensor's principal value of largest size. A coupling is the size of eQVzz/h, for the isotope's tabulated quadrupole moment Q (Stone, IAEA, INDC(NDS)-0833, 2021). A site's number counts its element's sites in the structure's order.", "Any hyperfine field from the 4f moments of Sm is left out.", "The remaining notes are on the crystal's structure and ground state.", "Sm is calculated as trivalent, with its 4f electrons held in the core, so their moment and levels are left out. Its PAW file is pslibrary's, regenerated with an added f projector that was set by agreement with VASP.", "Sm's empty 4f level may really lie below the conduction band, and narrow the gap.", "The gap in r²SCAN is usually too narrow, unless a real 4f level lies inside it."], "caution": "Some of these results are doubtful; see the notes after them.", "values": {"sites": {"Sm": {"Vzz_1e21_V_per_m2": null}, "S": {"Vzz_1e21_V_per_m2": 1.79, "asymmetry": 0.49, "isotope": "33S", "quadrupole_coupling_size_MHz": 3.01, "highest_NQR_line_MHz": 1.56}, "Cl1": {"Vzz_1e21_V_per_m2": 5.9, "asymmetry": 0.82, "Vzz_axis": "at 16° to its shortest bond (to Sm)", "isotope": "35Cl", "quadrupole_coupling_size_MHz": 11.7, "highest_NQR_line_MHz": 6.45}, "Cl2": {"Vzz_1e21_V_per_m2": -7.29, "asymmetry": 0.5, "Vzz_axis": "at 85° to its shortest bond (to Sm)", "isotope": "35Cl", "quadrupole_coupling_size_MHz": 14.4, "highest_NQR_line_MHz": 7.49}}}, "structure": {"cell": {"a": 15.259, "b": 6.429, "c": 7.032, "beta": 98.06}, "sites": [["Sm", "8f", 0.1073, 0.2072, 0.0778], ["S", "4e", 0, 0.9347, 0.25], ["Cl", "8f", 0.0885, 0.3952, 0.4245], ["Cl", "8f", 0.2202, 0.0804, 0.8198]], "relaxed_in": "r²SCAN", "starting_structure": "a measured one from the Crystallography Open Database"}, "ground_state": {"method": "r²SCAN", "program": "our DFT code", "energy_above_hull_meV_per_atom": 2, "magnetic_order_without_4f_moments": "none"}, "notes_on_the_results": {"notes": ["In 10²¹ V/m², Vzz comes out as +9.27 (asymmetry 0.69) at Sm. That isn't given as a value, since the 4f electrons are frozen as a round shell, which leaves out their own gradient.", "By Löwdin's projections, Cl1's p orbital along the axis of Vzz holds 1.75 electrons, and the two across it 1.86 each on average; Cl2's p orbital along the axis of Vzz holds 1.91 electrons, and the two across it 1.78 each on average. These counts move charge from anions to cations, so they compare only between sites with like neighbours, and to about 0.03 electron. In our tests an imbalance of under 0.2 electron followed the gradient poorly.", "Where the asymmetry is near 1, Vzz's sign and axis say little."]}, "run_times": {"this_property": ["Our DFT code, r²SCAN single point with electric field gradients (14 atoms, 120 k-points): 6 s on 16 vCPUs (AMD EPYC).", "Our DFT code, r²SCAN single point (14 atoms, 120 k-points): 11 s on 16 vCPUs (AMD EPYC).", "Together these used 4.5 vCPU-minutes."]}}